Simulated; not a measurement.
{"material": "amorphous As₈Se₈₆S₆", "family": "infrared chalcogenide glasses", "design": {"base": "Se", "second": "S", "second_percent": 6, "third": "As", "third_percent": 8, "fourth": null, "fourth_percent": 0}, "nominal_atomic_percent": {"As": 8.0, "S": 6.0, "Se": 86.0}, "method": "One cell of this glass, which learned potentials quenched from the melt and DFT then relaxed. One cell's values scatter about the glass's. The melts were cooled under a load, which was chosen to bring six trial glasses near their measured densities. So fast a quench leaves more disorder than a real glass has, and the composition may really crystallise or unmix. VASP then calculated the cells in r²SCAN+rVV10 at one k-point, without spin. A cell counts as relaxed if no force is over 0.15 eV/Å. A learned potential proposes how the ions follow a strain or a field, and directions in which it slides are pinned. That can leave one cell's modulus a fifth too high. The moduli are Voigt's averages, an upper bound. Neighbours are counted within 0.4 Å of the sum of their covalent radii but not across four-membered rings, and their means are over the atoms. The mean bond length averages each kind of bond's median. The formation energy is from the elements' crystals and molecules, whose runs had their own cutoff and k-meshes, with no correction. The electrons' responses are plain r²SCAN's. The spectrum is of independent electrons on a finer mesh, with the empty bands raised by HSE06's shift. Tauc's line is fitted where α is 100,000 to 400,000 per cm. The index is at 1550 nm, from that spectrum alone. The index leaves out the defects' absorption, below the Tauc gap or under 0.25 eV in r²SCAN. A nearly gapless cell's index can be a fifth from the others'.", "check_against_measurements": {"summary": "Against measurements on chalcogenide films and glasses, this method's mean error, and its root-mean-square error in a change, were: density 3% low and 4% (32 cases, and 1 with no value); Young's modulus 14% low and 20% (32 cases); index 7% high and 11% (18 cases); dielectric constant κ 4% high and 24% (8 cases, and 2 with no value); Tauc gap 22% low and 29% (27 cases). Over amorphous materials of all sorts, they were 1% high and 2% for 50 bond lengths, and 1% high and 13% for 53 coordination numbers. Between like materials the Tauc gap did no better than predicting no change. There were too few cases to judge dielectric constant κ. No formation energy or thermal conductivity was compared.", "properties": {"density": {"bar": "met", "least_change_taken_as_resolved": "10%"}, "Young's modulus": {"bar": "missed, with an error in a change of 20%, against a bar of 13% and 44% for predicting no change", "least_change_taken_as_resolved": "22%"}, "refractive index": {"bar": "missed, with an error in a change of 11%, against a bar of 3.5% and 22% for predicting no change", "least_change_taken_as_resolved": "13%"}, "mean bond length": {"bar": "missed, with an error in a change of 2.7% among films, against a bar of 2% and 22% for predicting no change", "least_change_taken_as_resolved": "4%"}, "mean coordination number": {"bar": "missed, with an error in a change of 13% (15% among films), against a bar of 10% and 69% for predicting no change", "least_change_taken_as_resolved": "17%"}}, "failed": {"Tauc gap, between like materials": "an error in a change of 29%, against a bar of 9% and 24% for predicting no change"}}, "atoms_in_the_cell": {"As": 8, "S": 6, "Se": 86}, "density_g_per_cm3": 4.146, "youngs_modulus_gpa": 10.996, "mean_coordination": 2.08, "mean_bond_length_angstrom": 2.36, "formation_energy_ev_per_atom": 0.083, "bulk_modulus_gpa": 10.301, "shear_modulus_gpa": 4.158, "failures": [], "structure_from_the_learned_potential": {"cubic_cell_side_angstrom": 14.639, "positions_angstrom": {"As": [[5.971, 0.592, 7.565], [11.551, 8.009, 3.14], [5.01, 6.247, 14.118], [12.388, 3.941, 2.469], [1.093, 0.459, 0.123], [1.71, 5.866, 10.534], [10.963, 3.254, 12.573], [3.706, 7.289, 7.542]], "S": [[4.423, 1.253, 9.033], [7.818, 0.356, 4.735], [2.126, 5.869, 3.54], [0.869, 13.589, 13.068], [4.602, 5.424, 6.533], [1.876, 14.228, 11.414]], "Se": [[14.474, 8.176, 12.709], [1.703, 3.831, 2.817], [7.292, 5.791, 0.119], [13.977, 8.123, 3.151], [12.725, 13.071, 1.125], [12.033, 6.149, 14.391], [5.288, 2.957, 12.999], [13.87, 3.901, 9.486], [3.876, 13.15, 11.558], [6.475, 13.273, 4.027], [3.235, 10.751, 6.614], [3.176, 11.292, 0.508], [12.416, 0.432, 6.934], [14.07, 11.764, 9.378], [4.759, 11.8, 8.066], [0.057, 7.402, 6.715], [12.876, 12.046, 11.387], [11.351, 13.709, 10.75], [11.957, 5.465, 12.16], [9.836, 14.431, 4.197], [14.292, 3.201, 3.79], [11.123, 3.596, 5.168], [7.189, 2.426, 14.247], [9.043, 9.842, 0.312], [9.461, 10.489, 4.977], [9.046, 5.672, 8.441], [8.507, 9.491, 9.106], [12.719, 10.727, 0.418], [7.744, 9.083, 13.192], [13.406, 11.401, 4.786], [14.21, 3.504, 7.135], [3.939, 4.1, 14.535], [0.309, 13.437, 1.712], [8.338, 6.763, 12.895], [14.36, 0.082, 5.621], [2.197, 7.206, 1.778], [6.271, 11.728, 13.118], [10.099, 8.436, 10.517], [2.777, 2.319, 6.019], [10.325, 2.784, 10.298], [4.247, 8.8, 5.732], [10.882, 13.495, 6.162], [13.831, 5.0, 0.76], [13.037, 1.974, 12.505], [7.426, 10.089, 3.829], [4.751, 7.676, 10.97], [1.742, 4.303, 6.792], [0.009, 10.376, 3.077], [10.945, 10.607, 13.599], [1.21, 6.298, 12.864], [9.47, 5.063, 4.619], [10.979, 6.861, 8.998], [5.505, 11.366, 0.642], [11.207, 7.669, 5.529], [8.543, 4.363, 10.322], [6.604, 6.631, 4.51], [4.075, 5.446, 10.769], [4.416, 14.334, 4.167], [12.299, 1.614, 1.787], [0.392, 12.543, 6.098], [7.676, 12.878, 9.955], [10.044, 1.285, 1.18], [7.826, 0.4, 9.122], [6.152, 4.813, 3.171], [10.316, 0.356, 13.681], [2.97, 9.307, 13.881], [9.131, 11.617, 8.467], [5.575, 8.084, 8.805], [10.945, 10.381, 3.146], [4.528, 7.433, 1.53], [4.168, 1.178, 2.332], [14.164, 8.157, 8.851], [1.296, 3.502, 10.479], [3.892, 11.232, 10.224], [12.821, 6.021, 6.067], [2.649, 0.809, 7.78], [12.781, 0.914, 10.429], [8.161, 3.517, 3.349], [6.951, 2.764, 6.827], [5.985, 4.444, 8.077], [8.241, 13.526, 13.551], [7.767, 8.026, 2.866], [3.446, 14.588, 0.475], [6.976, 0.216, 0.386], [1.446, 9.817, 12.157], [12.894, 10.088, 8.316]]}}, "structure_relaxed_by_dft": {"cubic_cell_side_angstrom": 14.482, "positions_angstrom": {"As": [[6.025, 0.53, 7.527], [11.508, 8.048, 3.096], [5.075, 6.2, 13.915], [12.321, 4.096, 2.506], [1.241, 0.52, 0.09], [1.888, 5.71, 10.25], [10.867, 3.386, 12.587], [3.641, 7.25, 7.141]], "S": [[4.473, 1.195, 8.99], [7.925, 0.341, 4.667], [2.205, 5.824, 3.55], [0.796, 13.462, 12.934], [4.498, 5.256, 6.322], [1.619, 14.017, 11.16]], "Se": [[14.341, 8.151, 12.364], [1.73, 3.777, 2.812], [7.345, 5.759, 0.117], [13.939, 8.112, 3.269], [12.61, 12.94, 0.937], [11.801, 6.204, 14.358], [5.213, 2.878, 12.858], [13.853, 3.669, 9.563], [3.5, 12.689, 11.055], [6.517, 13.175, 3.885], [2.95, 10.531, 5.93], [3.156, 11.077, 0.671], [12.19, 0.422, 7.115], [13.858, 11.625, 9.374], [4.342, 11.694, 7.403], [0.043, 7.366, 6.605], [12.823, 11.776, 11.473], [11.203, 13.431, 11.01], [11.867, 5.544, 12.119], [9.92, 14.176, 4.141], [14.175, 3.206, 3.806], [10.865, 3.246, 5.287], [7.118, 2.39, 14.159], [8.863, 9.792, 0.37], [9.501, 10.452, 4.979], [8.81, 5.577, 8.451], [8.444, 9.244, 9.026], [12.655, 10.505, 0.424], [7.637, 9.089, 13.001], [13.358, 11.495, 4.665], [14.037, 3.465, 7.152], [3.897, 4.089, 14.361], [0.241, 13.489, 1.757], [8.289, 6.797, 12.692], [14.294, 0.182, 6.004], [2.204, 7.139, 1.766], [6.043, 11.815, 12.969], [10.067, 8.278, 10.479], [2.754, 2.254, 6.002], [10.087, 2.707, 10.389], [4.095, 8.594, 5.183], [10.821, 13.271, 6.18], [13.708, 5.128, 0.807], [12.915, 2.04, 12.518], [7.375, 9.949, 4.039], [4.551, 7.905, 10.495], [1.714, 4.276, 6.746], [0.135, 10.353, 3.043], [10.824, 10.331, 13.487], [1.273, 6.297, 12.537], [9.36, 4.788, 4.581], [10.826, 6.637, 8.939], [5.484, 11.182, 0.679], [11.027, 7.695, 5.459], [8.291, 4.248, 10.349], [6.571, 6.498, 4.417], [4.273, 5.568, 10.667], [4.469, 14.23, 4.087], [12.13, 1.797, 1.778], [0.372, 12.437, 6.294], [7.493, 12.594, 9.83], [9.857, 1.397, 1.257], [7.808, 0.311, 9.175], [6.057, 4.731, 3.048], [10.293, 0.204, 13.786], [2.888, 9.184, 13.745], [9.007, 11.38, 8.356], [5.511, 8.106, 8.368], [10.85, 10.42, 3.044], [4.516, 7.427, 1.449], [4.232, 1.246, 2.25], [13.96, 8.011, 8.779], [1.516, 3.332, 10.365], [3.312, 10.987, 9.502], [12.66, 6.044, 5.925], [2.67, 0.757, 7.767], [12.595, 0.815, 10.543], [8.055, 3.404, 3.164], [6.927, 2.737, 6.778], [5.722, 4.3, 8.003], [8.085, 13.292, 13.491], [7.753, 8.001, 2.85], [3.54, 14.368, 0.458], [6.928, 0.195, 0.532], [1.4, 9.925, 12.044], [12.675, 9.95, 8.277]]}}, "run_times": ["melt and quench on a learned NEP in LAMMPS, and an anneal on PET-MAD-S 1.6, 6 runs (100 atoms): 894 to 1,163 s each on 4 vCPUs (AMD EPYC).", "r²SCAN+rVV10 relaxation in VASP, 6 runs (100 atoms): 941 to 3,043 s each on 16 vCPUs (AMD EPYC, Intel Xeon).", "r²SCAN response to a field in VASP, 3 runs (100 atoms): 1,777 to 6,928 s each on 16 vCPUs (AMD EPYC, Intel Xeon).", "r²SCAN+rVV10 force constants in VASP, 2 runs (100 atoms): 632 to 908 s each on 16 vCPUs (AMD EPYC).", "r²SCAN+rVV10 elastic constants in VASP, 5 runs (100 atoms): 1,311 to 2,157 s each on 16 vCPUs (AMD EPYC).", "HSE06 levels in VASP, 4 runs (100 atoms): 185 to 511 s each on 16 vCPUs (AMD EPYC, Intel Xeon).", "r²SCAN optical spectrum in VASP, 4 runs (100 atoms): 743 to 900 s each on 16 vCPUs (AMD EPYC).", "r²SCAN response to a field in VASP, with no result: 116 s on 16 vCPUs (Intel Xeon).", "r²SCAN+rVV10 force constants in VASP, with no result: 359 s on 16 vCPUs (AMD EPYC).", "r²SCAN+rVV10 elastic constants in VASP, with no result: 303 s on 16 vCPUs (AMD EPYC)."]}